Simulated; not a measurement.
{"formula": "Y8Te", "space_group": "P-62m", "property": "a calculation that gave no result", "of": {"calculation": "the spins' linear response", "settings": {"transition": "Néel", "functional": "r2SCAN"}}, "method": {"name": "the spins' linear response, for the crystal as relaxed in r²SCAN", "program": "dft"}, "caution": "The crystal's structure or ground state is in some doubt; see the notes after the results.", "structure": {"cell": {"a": 9.306, "c": 3.854}, "sites": [["Y", "2c", "1/3", "2/3", 0], ["Y", "3f", 0.2682, 0, 0], ["Y", "3g", 0.6104, 0, 0.5], ["Te", "1b", 0, 0, 0.5]], "relaxed_in": "r²SCAN", "starting_structure": "a calculated one from the Open Quantum Materials Database"}, "ground_state": {"method": "r²SCAN", "program": "dft", "energy_above_hull_meV_per_atom": 16, "magnetic_order": "antiferromagnetic"}, "notes_on_the_results": {"notes": ["The calculation in r²SCAN gave no ordering temperature. The response couldn't be completed, as happens where a moment dies on the finer mesh or the state is unstable, so there are no values.", "The remaining notes are on the crystal's structure and ground state.", "DFT often gives a metal weak moments that the real one lacks, so this one's may not be real."]}, "run_times": {"this_calculation": ["r²SCAN single point (9 atoms, 63 k-points, spin-polarised, light settings): 40 s on 4 vCPUs (AMD EPYC).", "r²SCAN single point with exchange couplings, stopped by an error (9 atoms, 351 k-points, spin-polarised): 1.9 min on 16 vCPUs (AMD EPYC).", "Together these used 33 vCPU-minutes."]}}